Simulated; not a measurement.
{"material": "amorphous SiO₂/largely crystalline HfO₂ with an oxide layer of Bi, at 3.6×10¹⁴ cations/cm²", "family": "thinner and thicker dipole layers between amorphous silica and largely crystalline hafnia", "design": {"dopant": "Bi", "codopant": null, "share": 50, "cations": 4}, "added_cations_1e14_per_cm2": {"Bi": 3.63}, "method": "Learned potentials made this structure. NEP89 quenched the two films, and PET-MAD relaxed them, and then, with every mass set to 25 u, melted the middle of the stack at 5000 K, held it at 3200 K for 4.5 ps, cooled it to 1400 K in 9 ps and then to 100 K, and relaxed it. r²SCAN at 500 eV (PAW, Γ point, dipole correction) then relaxed it for up to 12 steps, towards 0.12 eV/Å. Atoms tagged 0 stayed where the potentials put them, and those tagged 2 moved as one body. The undoped stacks' and crystalline oxides' values were calculated beforehand in the DFT code, with the same PAW files. A threshold shift is the vacuum step of a blank, which is the same stack with a layer of HfO₂, less this stack's. The blank's layer has as many cations as this one. What HSE06 adds to the blank is taken from a blank with eight. No cell was tested for whether bonds still join the silica to the hafnia.", "check_against_measurements": "At this dose the method failed its check. With La, Al and Y, mean shifts from the blank were 0.165 V off, where predicting no shift gives 0.166, though the three came out in the measured order. From the stack with no layer, which wasn't the check's zero, they were 0.05 V off. The measured values were interpolated or scaled from other doses, and the other elements and quantities are unchecked at this one. No measured shift was compared for Bi.", "limits": "There is no silicon channel, gate metal or fixed charge, and the layer was put at the interface by hand. The potentials have no explicit long-range electrostatics. PET-MAD's energies favour large dipoles more than r²SCAN's do, so it probably exaggerates differences between layers. The slab's free faces can set its gap. The melt's height is fixed by an assumed volume for each oxide, which the added thickness mostly repeats.", "note": "This is one small glass. Its step scatters from glass to glass by 0.6 to 1.2 V, depending on the layer, so only the mean of many is a prediction. A state's shares are as the DFT code divides it among the atoms, and another division would give other shares.", "zero_of_the_shifts": "The blank only adds HfO₂ to HfO₂, which should shift nothing, yet its vacuum step lies 0.21 ± 0.05 V from that of the stack with no layer, for an unknown cause. So the zero of these shifts is unsure by about that much, and those from the blank were mostly more negative than the measured ones.", "threshold_shift_of_all_cells_V": {"mean": -0.483, "standard_error": 0.069, "cells": 128, "mean_from_the_stack_with_no_layer": -0.269}, "r2SCAN": {"vacuum_step_hafnia_less_silica_eV": -1.334, "slab_gap_eV": 3.793, "highest_filled_state_shares": {"O": 0.93, "Si": 0.0, "Hf": 0.05, "Bi": 0.02}, "lowest_empty_state_shares": {"O": 0.45, "Si": 0.01, "Hf": 0.06, "Bi": 0.47}, "threshold_shift_V": -0.046, "largest_force_left_eV_per_angstrom": 0.118, "dopants": {"Bi": {"effective_coordination_number": 3.15, "oxygen_bond_angstrom": 2.143, "share_of_its_oxygens_on_Si": 0.42, "share_of_its_oxygens_on_Hf": 0.67}}, "Si_O_Si_bridges": 44, "oxygens_on_one_Si": 8, "O_O_bonds": 0}, "structure_from_the_learned_potentials": {"cell_angstrom": [10.5, 10.5, 28.0], "elements": "O O Si O O O O O O O Si O O O Si Si O O Si Si O O Si Si O O Si O Si Si O Si Si Si Si Si O Si Si O Si O Si O O O O O Si O O O O O O Si O O O O O O O Si O O Si O O O O O Hf O O Hf O O O O O Hf Hf Hf O Hf O O O O Hf O O O Hf O O Hf Hf O O O O O O O Hf O O O Hf Hf Hf O O O O O O O O Hf O O O Hf Hf Hf O Hf O Hf O O Hf O O O O Hf Hf Hf O O O O Bi Bi O O Bi O O Bi", "tags": "0101110100101101000010010111110001110000000001010000111101111101111110002112122122111122222122111122112112122111211221212211211212222112112212211111111111", "positions_angstrom": [[8.918, 8.432, 8.344], [1.208, 8.3, 12.539], [9.775, 1.052, 7.11], [7.965, 10.189, 10.038], [9.682, 8.312, 10.861], [3.784, 2.34, 13.963], [4.837, 8.443, 7.942], [9.152, 2.828, 15.901], [6.283, 1.078, 8.558], [0.777, 1.049, 6.523], [6.386, 7.839, 12.005], [5.702, 6.305, 5.514], [0.95, 10.136, 10.539], [4.879, 6.427, 9.899], [7.134, 6.383, 6.386], [4.423, 10.092, 11.211], [3.78, 4.45, 5.259], [2.109, 9.531, 5.398], [1.842, 8.138, 6.239], [5.511, 2.351, 7.912], [5.053, 8.752, 11.857], [2.535, 3.349, 7.212], [4.111, 5.93, 5.909], [8.06, 3.777, 10.386], [6.579, 3.515, 7.689], [9.914, 10.125, 12.797], [0.583, 1.064, 9.876], [4.154, 4.457, 11.542], [0.212, 9.242, 11.698], [8.441, 8.655, 9.889], [4.159, 5.885, 7.533], [8.142, 3.76, 7.411], [2.794, 3.078, 8.781], [10.46, 3.18, 11.951], [2.558, 4.686, 11.282], [1.398, 6.855, 13.261], [8.94, 2.442, 6.811], [2.239, 0.499, 6.096], [9.228, 8.556, 6.753], [8.087, 7.658, 5.984], [5.133, 6.892, 8.376], [8.111, 5.044, 6.386], [3.501, 2.99, 5.948], [4.367, 2.756, 8.981], [4.866, 2.257, 6.438], [10.376, 1.868, 11.06], [2.849, 6.98, 5.59], [6.688, 4.576, 10.624], [3.508, 9.333, 8.271], [3.264, 0.193, 7.377], [6.653, 6.576, 7.928], [2.259, 8.384, 7.808], [7.208, 7.822, 10.573], [2.204, 6.064, 12.059], [1.499, 3.656, 11.94], [3.472, 0.772, 13.775], [0.204, 7.961, 6.296], [2.398, 4.407, 9.67], [7.661, 2.222, 10.536], [5.867, 6.331, 12.295], [5.667, 0.602, 11.009], [10.141, 2.817, 13.5], [8.663, 4.085, 8.922], [6.915, 0.891, 10.044], [3.653, 9.747, 9.819], [9.255, 4.156, 11.434], [5.386, 5.401, 11.072], [1.886, 1.841, 9.318], [10.492, 6.136, 13.709], [9.102, 10.183, 6.501], [2.8, 1.732, 5.165], [9.939, 0.973, 8.73], [10.337, 8.067, 22.408], [9.923, 10.398, 16.921], [8.697, 2.912, 19.074], [6.837, 2.819, 22.41], [1.658, 5.022, 19.17], [1.59, 4.112, 22.782], [3.337, 1.344, 21.021], [5.064, 0.028, 19.198], [10.335, 9.318, 20.824], [3.337, 2.818, 22.408], [5.01, 1.23, 17.503], [10.228, 9.19, 18.492], [8.277, 8.077, 18.488], [6.896, 6.559, 18.083], [8.587, 1.673, 22.835], [3.337, 6.594, 21.023], [6.838, 6.594, 21.022], [8.585, 9.362, 22.782], [8.587, 5.481, 21.31], [8.614, 0.119, 19.145], [10.338, 6.596, 21.019], [1.586, 1.671, 22.833], [3.557, 4.15, 18.615], [3.742, 2.685, 16.898], [1.575, 9.963, 19.089], [10.289, 4.297, 18.66], [3.337, 8.068, 22.41], [5.087, 1.672, 22.834], [3.005, 7.601, 17.594], [0.373, 7.767, 17.38], [10.336, 1.345, 21.022], [4.711, 10.491, 14.478], [5.547, 7.989, 18.596], [5.088, 6.922, 22.834], [3.432, 3.82, 15.235], [6.836, 9.317, 20.826], [10.336, 4.069, 20.828], [6.941, 1.933, 17.472], [6.9, 9.525, 18.671], [9.162, 1.667, 17.539], [6.838, 8.066, 22.409], [3.145, 5.111, 16.936], [7.22, 8.268, 13.322], [5.083, 4.112, 22.783], [8.584, 4.114, 22.784], [6.905, 7.25, 16.209], [6.837, 1.344, 21.023], [4.985, 2.66, 19.026], [8.589, 6.921, 22.835], [5.087, 0.231, 21.31], [5.219, 5.258, 19.12], [0.405, 2.588, 17.977], [3.337, 4.068, 20.824], [1.702, 6.508, 16.548], [6.833, 3.556, 18.814], [1.586, 0.232, 21.307], [6.801, 4.659, 17.12], [5.087, 5.482, 21.31], [5.086, 9.362, 22.783], [8.586, 0.233, 21.309], [6.837, 4.067, 20.826], [3.692, 10.184, 17.044], [3.381, 9.111, 18.702], [1.585, 9.362, 22.78], [2.022, 0.43, 14.429], [8.368, 5.393, 19.134], [3.337, 9.316, 20.825], [10.337, 2.818, 22.41], [10.141, 4.375, 14.948], [1.586, 5.482, 21.31], [1.586, 6.921, 22.835], [5.011, 4.884, 14.806], [8.249, 5.3, 14.599], [3.39, 0.313, 12.205], [10.486, 0.72, 14.479], [8.468, 7.434, 14.79], [6.285, 10.065, 16.809], [1.608, 4.381, 14.874], [4.873, 8.82, 15.715], [10.471, 5.22, 16.803], [2.173, 7.122, 14.688], [6.773, 3.872, 15.13]]}, "structure_after_r2SCAN": {"cell_angstrom": [10.5, 10.5, 28.0], "elements": "O O Si O O O O O O O Si O O O Si Si O O Si Si O O Si Si O O Si O Si Si O Si Si Si Si Si O Si Si O Si O Si O O O O O Si O O O O O O Si O O O O O O O Si O O Si O O O O O Hf O O Hf O O O O O Hf Hf Hf O Hf O O O O Hf O O O Hf O O Hf Hf O O O O O O O Hf O O O Hf Hf Hf O O O O O O O O Hf O O O Hf Hf Hf O Hf O Hf O O Hf O O O O Hf Hf Hf O O O O Bi Bi O O Bi O O Bi", "tags": "0101110100101101000010010111110001110000000001010000111101111101111110002112122122111122222122111122112112122111211221212211211212222112112212211111111111", "positions_angstrom": [[8.918, 8.432, 8.344], [1.298, 8.401, 12.44], [9.775, 1.052, 7.11], [8.007, 10.234, 10.032], [9.672, 8.318, 10.861], [3.628, 2.495, 13.802], [4.837, 8.443, 7.942], [9.234, 3.002, 15.864], [6.283, 1.078, 8.558], [0.777, 1.049, 6.523], [6.353, 7.895, 11.978], [5.702, 6.305, 5.514], [0.931, 10.169, 10.499], [4.865, 6.458, 9.9], [7.134, 6.383, 6.386], [4.396, 10.111, 11.201], [3.78, 4.45, 5.259], [2.109, 9.531, 5.398], [1.842, 8.138, 6.239], [5.511, 2.351, 7.912], [4.985, 8.762, 11.874], [2.535, 3.349, 7.212], [4.111, 5.93, 5.909], [8.042, 3.798, 10.38], [6.579, 3.515, 7.689], [9.916, 10.136, 12.77], [0.57, 1.103, 9.873], [4.162, 4.485, 11.523], [0.214, 9.276, 11.656], [8.44, 8.688, 9.883], [4.159, 5.885, 7.533], [8.142, 3.76, 7.411], [2.794, 3.078, 8.781], [10.465, 3.253, 11.921], [2.579, 4.752, 11.226], [1.508, 6.974, 13.175], [8.94, 2.442, 6.811], [2.239, 0.499, 6.096], [9.228, 8.556, 6.753], [8.087, 7.658, 5.984], [5.133, 6.892, 8.376], [8.111, 5.044, 6.386], [3.501, 2.99, 5.948], [4.367, 2.756, 8.981], [4.866, 2.257, 6.438], [10.379, 1.918, 11.063], [2.849, 6.98, 5.59], [6.68, 4.612, 10.594], [3.508, 9.333, 8.271], [3.264, 0.193, 7.377], [6.653, 6.576, 7.928], [2.259, 8.384, 7.808], [7.165, 7.897, 10.541], [2.261, 6.157, 11.96], [1.48, 3.769, 11.874], [3.431, 0.905, 13.699], [0.204, 7.961, 6.296], [2.426, 4.441, 9.624], [7.63, 2.248, 10.553], [5.886, 6.374, 12.272], [5.678, 0.575, 11.007], [10.221, 2.922, 13.486], [8.663, 4.085, 8.922], [6.917, 0.901, 10.046], [3.639, 9.754, 9.811], [9.223, 4.192, 11.434], [5.388, 5.436, 11.063], [1.879, 1.865, 9.324], [10.592, 6.304, 13.665], [9.102, 10.183, 6.501], [2.8, 1.732, 5.165], [9.939, 0.973, 8.73], [10.45, 8.201, 22.281], [10.043, 10.534, 16.816], [8.81, 3.05, 18.98], [6.95, 2.953, 22.284], [1.767, 5.174, 19.052], [1.703, 4.246, 22.656], [3.45, 1.478, 20.894], [5.173, 0.165, 19.07], [10.448, 9.452, 20.698], [3.45, 2.952, 22.282], [5.119, 1.363, 17.365], [10.343, 9.3, 18.368], [8.387, 8.211, 18.348], [6.999, 6.683, 17.97], [8.7, 1.807, 22.708], [3.45, 6.729, 20.896], [6.951, 6.728, 20.896], [8.698, 9.496, 22.656], [8.7, 5.616, 21.183], [8.723, 0.252, 19.024], [10.451, 6.73, 20.892], [1.699, 1.805, 22.706], [3.666, 4.28, 18.492], [3.869, 2.826, 16.75], [1.69, 10.065, 18.967], [10.401, 4.44, 18.545], [3.45, 8.202, 22.283], [5.2, 1.806, 22.707], [3.151, 7.763, 17.389], [0.503, 7.909, 17.234], [10.449, 1.479, 20.895], [4.729, 10.747, 14.433], [5.665, 8.118, 18.5], [5.2, 7.056, 22.708], [3.524, 3.971, 15.117], [6.949, 9.451, 20.699], [10.449, 4.203, 20.701], [7.06, 2.036, 17.377], [7.006, 9.657, 18.543], [9.283, 1.804, 17.474], [6.951, 8.201, 22.283], [3.265, 5.252, 16.83], [7.184, 8.375, 13.274], [5.196, 4.247, 22.656], [8.696, 4.248, 22.658], [6.988, 7.365, 16.103], [6.95, 1.479, 20.896], [5.081, 2.783, 18.896], [8.702, 7.055, 22.708], [5.2, 0.366, 21.183], [5.332, 5.382, 18.992], [0.534, 2.729, 17.876], [3.45, 4.202, 20.698], [1.829, 6.642, 16.4], [6.936, 3.668, 18.706], [1.699, 0.366, 21.18], [6.914, 4.77, 17.01], [5.2, 5.616, 21.184], [5.199, 9.496, 22.656], [8.698, 0.367, 21.183], [6.95, 4.201, 20.7], [3.786, 10.336, 16.938], [3.499, 9.236, 18.57], [1.698, 9.496, 22.654], [2.013, 0.479, 14.383], [8.474, 5.528, 19.011], [3.45, 9.45, 20.699], [10.45, 2.952, 22.284], [10.244, 4.533, 14.874], [1.699, 5.616, 21.184], [1.699, 7.056, 22.708], [5.148, 4.938, 14.671], [8.349, 5.415, 14.497], [3.36, 0.372, 12.155], [10.486, 0.791, 14.427], [8.522, 7.566, 14.675], [6.38, 10.181, 16.671], [1.708, 4.625, 14.808], [4.935, 8.991, 15.563], [10.569, 5.378, 16.712], [2.35, 7.271, 14.551], [6.917, 3.949, 15.052]]}, "run_times": ["melt and quench of 2 cells with the learned potential PET-MAD, 64 runs (154 atoms): 1,754 to 5,091 s each on 4 vCPUs (AMD EPYC, Intel Xeon).", "r²SCAN relaxation, 128 runs (154 atoms): 95 to 1,143 s each on 16 vCPUs (AMD EPYC, Intel Xeon).", "HSE06 single point, 4 runs (154 atoms): 344 to 1,081 s each on 16 vCPUs (AMD EPYC, Intel Xeon)."]}